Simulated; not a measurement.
{"formula": "MnAuO3", "space_group": "P2_1/m", "property": "phonon spectrum", "method": {"name": "harmonic phonons by finite displacements in r²SCAN+U", "program": "The DFT code for the forces and phonopy 4.13 for the interpolation, with our own scripts for the force constants and sums", "known_error": "In our tests of r²SCAN on magnetic insulators, mostly with a U, the highest optical frequency at Γ, without any longitudinal shift, was typically 1% from the measured one and at worst 35% (17 crystals), and the entropy, which lacks the spins' part, up to 22% too low (4)."}, "notes": ["The force constants are from frozen waves at 8 distinct wavevectors, on a superlattice that is at least 8 Å across.", "The LO–TO splitting is from Born charges and ε∞ found by perturbation theory with PBEsol+U, on the crystal as relaxed in PBEsol+U, with a U of 3.9 eV on Mn, so the longitudinal modes and the highest frequency are less sure than the rest.", "On a superlattice under 10 Å across the displacements may be off by 5% or more, since it has few of the long waves on which they rest.", "The sums over the modes are given whether or not the crystal survives to each temperature, and leave out anharmonicity, thermal expansion and the spins' part.", "An instability between the calculated wavevectors could be missed, as could a weak one to a uniform strain.", "The Debye temperature is that of a Debye spectrum with the same mean frequency, and can lie far from the usual one, which rests on the sound waves.", "The dispersion's lines are in the reciprocal axes of the conventional cell, and run from Γ up to the wave that doubles the primitive cell. A point with * is interpolated, which is least sure for the lowest branches, and can make a real mode imaginary. At ζ = 0 the longitudinal modes have their shift for that direction. On a superlattice under 10 Å across, a low mode with * can be off by half or more, as one was in our test of HfVGe.", "Wavevectors q are in the reciprocal axes of the conventional cell.", "The values leave out spin–orbit coupling.", "The remaining notes are on the crystal's structure and ground state.", "In our tests on oxides, the gap in r²SCAN with a U missed measured ones by 0.5 eV on average, and was about as often too wide as too narrow.", "r²SCAN+U can choose the wrong magnetic order, or give one to a crystal that really has none."], "values": {"has_imaginary_modes": false, "highest_frequency_cm-1": 766, "optical_frequencies_at_gamma_cm-1": [111, 155, 165, 168, 171, 191, 221, 242, 246, 262, 264, 319, 348, 370, 405, 442, 500, 574, 577, 577, 579, 587, 612, 640, 674, 741, 745], "frequencies_at_zone_boundary_cm-1": {"q = (1/2, 0, 1/2)": [44, 54, 97, 106, 149, 154, 162, 169, 201, 210, 213, 217, 264, 299, 309, 361, 393, 394, 446, 509, 569, 575, 583, 584, 594, 613, 634, 675, 743, 745], "q = (0, 1/2, 0)": [66, 66, 80, 80, 135, 135, 179, 179, 228, 228, 252, 252, 293, 293, 314, 314, 343, 343, 476, 476, 567, 567, 607, 607, 641, 641, 657, 657, 742, 742], "q = (1/2, 1/2, 0)": [69, 69, 124, 124, 127, 127, 178, 178, 238, 238, 244, 244, 288, 288, 311, 311, 342, 342, 526, 526, 560, 560, 596, 596, 607, 607, 686, 686, 732, 732], "q = (0, 1/2, 1/2)": [72, 72, 125, 125, 127, 127, 160, 160, 217, 217, 255, 255, 284, 284, 330, 330, 334, 334, 524, 524, 559, 559, 600, 600, 609, 609, 687, 687, 731, 731], "q = (0, 0, 1/2)": [72, 84, 106, 112, 126, 144, 156, 170, 192, 205, 205, 256, 284, 296, 319, 321, 369, 417, 497, 536, 549, 553, 576, 588, 590, 629, 653, 710, 728, 761], "q = (1/2, 0, 0)": [72, 84, 99, 102, 124, 131, 160, 175, 210, 237, 254, 258, 262, 264, 286, 362, 366, 402, 500, 533, 555, 559, 576, 580, 589, 631, 653, 710, 724, 763], "q = (1/2, 1/2, 1/2)": [95, 95, 99, 99, 135, 135, 182, 182, 192, 192, 236, 236, 287, 287, 331, 331, 360, 360, 481, 481, 577, 577, 601, 601, 623, 623, 642, 642, 740, 740]}, "dispersion_cm-1": {"(ζ, 0, 0)": {"ζ = 0": [0, 0, 0, 111, 155, 165, 168, 173, 191, 223, 242, 246, 264, 271, 319, 356, 370, 405, 442, 500, 574, 577, 579, 581, 587, 612, 641, 725, 741, 745], "ζ = 1/4*": [46, 52, 83, 106, 142, 142, 159, 179, 201, 232, 248, 250, 263, 265, 309, 358, 368, 402, 465, 520, 561, 566, 579, 588, 590, 630, 635, 724, 730, 753], "ζ = 1/2": [72, 84, 99, 102, 124, 131, 160, 175, 210, 237, 254, 258, 262, 264, 286, 362, 366, 402, 500, 533, 555, 559, 576, 580, 589, 631, 653, 710, 724, 763]}, "(0, ζ, 0)": {"ζ = 0": [0, 0, 0, 114, 155, 165, 171, 177, 191, 221, 242, 246, 262, 264, 319, 348, 370, 405, 442, 500, 574, 577, 577, 584, 612, 640, 666, 674, 741, 745], "ζ = 1/4*": [29, 38, 76, 101, 125, 165, 170, 202, 205, 216, 243, 245, 259, 283, 325, 336, 358, 374, 454, 494, 564, 574, 596, 599, 620, 642, 664, 666, 741, 744], "ζ = 1/2": [66, 66, 80, 80, 135, 135, 179, 179, 228, 228, 252, 252, 293, 293, 314, 314, 343, 343, 476, 476, 567, 567, 607, 607, 641, 641, 657, 657, 742, 742]}, "(0, 0, ζ)": {"ζ = 0": [0, 0, 0, 111, 155, 165, 168, 172, 191, 222, 242, 246, 264, 266, 319, 348, 372, 405, 442, 500, 574, 577, 579, 580, 587, 612, 643, 733, 741, 745], "ζ = 1/4*": [44, 45, 85, 109, 147, 153, 157, 180, 183, 218, 220, 251, 275, 281, 319, 339, 370, 409, 464, 519, 564, 568, 576, 586, 588, 630, 636, 729, 730, 753], "ζ = 1/2": [72, 84, 106, 112, 126, 144, 156, 170, 192, 205, 205, 256, 284, 296, 319, 321, 369, 417, 497, 536, 549, 553, 576, 588, 590, 629, 653, 710, 728, 761]}}, "density_of_states": {"bin_width_cm-1": 40, "percent_of_modes": [1, 5, 8, 8, 8, 7, 7, 6, 6, 4, 0, 2, 4, 3, 12, 8, 3, 2, 6, 0]}, "mean_frequency_cm-1": 372, "mean_frequency_by_element_cm-1": {"Mn": 275, "Au": 160, "O": 475}, "debye_temperature_of_the_mean_frequency_K": 715, "widest_gap_cm-1": 25, "branch_groups": [{"branches": 18, "range_cm-1": [0, 417], "kinetic_energy_percent": {"O": 39, "Au": 32, "Mn": 30}}, {"branches": 12, "range_cm-1": [442, 766], "kinetic_energy_percent": {"O": 92}}], "zero_point_energy_meV_per_atom": 69.3, "vibrational_free_energy_meV_per_atom": {"50 K": 69, "100 K": 67, "200 K": 58, "298 K": 41, "600 K": -45, "1000 K": -214}, "vibrational_entropy_J_per_K_mol_atoms": {"50 K": 1.5, "100 K": 5.2, "200 K": 12.9, "298 K": 19.6, "600 K": 34.3, "1000 K": 46.4}, "isochoric_heat_capacity_J_per_K_mol_atoms": {"50 K": 3.2, "100 K": 7.9, "200 K": 14.6, "298 K": 18.6, "600 K": 22.9, "1000 K": 24.2}, "isochoric_specific_heat_at_298_K_J_per_g_K": 0.31, "mean_on_site_force_constant_N_per_m": {"Mn": 308, "Au": 494, "O": 248}, "rms_displacement_along_one_axis_at_298_K_Å": {"Mn": 0.072, "Au": 0.067, "O": 0.088}, "rms_displacement_along_one_axis_at_0_K_Å": {"Mn": 0.038, "Au": 0.028, "O": 0.055}, "rms_displacement_by_axis_at_298_K_Å": {"Mn": {"a": 0.079, "b": 0.063, "c": 0.074}, "Au": {"a": 0.073, "b": 0.059, "c": 0.071}, "O": {"a": 0.097, "b": 0.073, "c": 0.094}}}, "structure": {"cell": {"a": 4.47, "b": 5.939, "c": 4.942, "beta": 97.15}, "sites": [["Mn", "2e", 0.4692, 0.25, 0.5297], ["Au", "2a", 0, 0, 0], ["O", "2e", 0.249, 0.25, 0.8805], ["O", "4f", 0.2681, 0.5047, 0.3501]], "relaxed_in": "r²SCAN+U (U = 1.7 eV on Mn)", "starting_structure": "a calculated one from the Alexandria database"}, "ground_state": {"method": "r²SCAN+U", "program": "dft", "energy_above_hull_meV_per_atom": 72, "magnetic_order": "antiferromagnetic"}, "notes_on_the_results": {"notes": ["The optical frequencies at Γ are without the shift of the longitudinal modes, which takes none above the highest.", "The zone's boundary is listed only where a wave doubles the cell. The softest mode there has 69% of its kinetic energy on Au, 17% on Mn and 15% on O.", "The forces are those of its calculated antiferromagnetic order at 0 K."]}, "run_times": {"this_property": ["r²SCAN+U single point, 83 runs (spin-polarised): from 15 s (20 atoms, 96 k-points) to 67 s (40 atoms, 48 k-points) on 16 vCPUs (AMD EPYC), summing to 55 min.", "PBEsol+U single point, 4 runs (20 atoms, spin-polarised): from 9 s (24 k-points, light settings) to 11 s (36 k-points) on 4 vCPUs (AMD EPYC), summing to 41 s.", "PBEsol+U single point (20 atoms, 160 k-points, spin-polarised): 14 s on 16 vCPUs (AMD EPYC).", "PBEsol+U search for the lowest filling of the orbitals, 2 runs (20 atoms, 18 k-points, spin-polarised, light settings): 8 to 11 s each on 4 vCPUs (AMD EPYC).", "PBEsol+U relaxation (20 atoms, 36 k-points, spin-polarised, 7 steps): 12 s on 16 vCPUs (AMD EPYC).", "PBEsol+U single point with band energies, 3 runs (20 atoms, 160 k-points, spin-polarised): from 21 s (bands at 51 k-points) to 27 s (bands at 103 k-points) on 16 vCPUs (AMD EPYC), summing to 69 s.", "PBEsol+U DFPT permittivity and Born charges with their ground state (20 atoms, 96 k-points, further k-points of its own for the field's response, spin-polarised): 84 s on 16 vCPUs (AMD EPYC).", "phonopy, phonon spectrum and thermal properties from given force constants (10 atoms): 3 s on 4 vCPUs (AMD EPYC).", "phonopy, phonon density of states from given force constants (10 atoms): 2 s on 4 vCPUs (AMD EPYC).", "phonopy, phonon dispersion from given force constants (10 atoms): 1 s on 4 vCPUs (AMD EPYC).", "Together these used 15 vCPU-hours."]}}